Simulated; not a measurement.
{"formula": "Ga(SO4)F", "space_group": "C2/c", "property": "band gap", "method": {"name": "HSE06, without phonons or spin–orbit coupling, but for the values that name the coupling", "program": "dft"}, "structure": {"cell": {"a": 7.17, "b": 7.021, "c": 7.179, "beta": 119.77}, "sites": [["Ga", "4c", 0.25, 0.25, 0], ["S", "4e", 0, 0.1336, 0.25], ["O", "8f", 0.0986, 0.261, 0.1606], ["O", "8f", 0.1662, 0.0156, 0.4229], ["F", "4e", 0, 0.6639, 0.25]], "relaxed_in": "r²SCAN", "starting_structure": "a calculated one, made by putting other elements into a structure from the Materials Project or the Crystallography Open Database and relaxing it with the learned potential PET-OMat"}, "values": {"band_gap_eV": 6.25, "gap_type": "direct", "valence_top_at": "Γ", "conduction_bottom_at": "Γ", "least_direct_gap_eV": 6.25, "band_gap_with_spin_orbit_eV": 6.25}, "ground_state": {"method": "r²SCAN", "program": "dft", "energy_above_hull_meV_per_atom": 0, "band_gap_eV": 4.97, "magnetic_order": "none"}, "notes_on_the_results": {"notes": ["Spin–orbit coupling doesn't change the gap in r²SCAN on this structure, and so is taken not to change HSE06's."], "on_the_method": {"known_error": "In our tests on 19 crystals other than halides to which it gave over 6 eV, HSE06 missed the measured gap, mostly an edge of absorption, by 0.65 eV on average, and was usually too narrow."}}, "run_times": {"this_property": ["HSE06 single point with band energies (14 atoms, 45 k-points, bands at 5 k-points): 14 s on 16 vCPUs (AMD EPYC).", "r²SCAN+SOC single point with band energies (14 atoms, 72 k-points, with a search for the band edges over many further k-points): 14 s on 16 vCPUs (AMD EPYC).", "Together these used 7.5 vCPU-minutes.", "Of these, the runs added for a study of the band edges with spin–orbit coupling (methods run: r²SCAN+SOC) used 3.7 vCPU-minutes.", "A calculation may also rest on runs that weren't added for it."]}}